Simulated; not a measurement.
{"formula": "CaVSeO6", "space_group": "P-31c", "property": "effective masses", "method": {"name": "r²SCAN without spin–orbit coupling or phonons, as the bare bands' conductivity masses, averaged over each edge's carriers at 300 K", "program": "The DFT code and BoltzTraP2 26.3.1"}, "notes": ["A carrier's mass is the harmonic mean over directions.", "The distance to the next band is the least at one k-point, among the states within 0.1 eV of the edge.", "The masses are averaged over magnetic domains.", "The moments are held in their order, which a real crystal may have lost at 300 K. Another order, even of nearly the same energy, can halve or double a heavy mass.", "Values are capped at 50 mₑ. A heavier mass is only rough, and the interpolation's noise can make it far too light.", "The remaining notes are on the crystal's structure and ground state.", "r²SCAN can choose the wrong magnetic order, or give one to a crystal that really has none."], "caution": "Some of these results are doubtful; see the notes after them.", "structure": {"cell": {"a": 4.958, "c": 9.994}, "sites": [["Ca", "2b", 0, 0, 0], ["V", "2c", "1/3", "2/3", 0.25], ["Se", "2d", "2/3", "1/3", 0.25], ["O", "12i", 0.0164, 0.3907, 0.6464]], "relaxed_in": "r²SCAN", "starting_structure": "a calculated one from the Alexandria database"}, "values": {"electron_mass_mₑ": 6.4, "electron_masses_by_direction_mₑ": {"in the ab plane": 4.4, "along c": 48}, "electron_density_of_states_mass_mₑ": 7.6, "effective_density_of_conduction_states_at_300_K_per_cm3": 5.3e+20, "distance_to_the_next_conduction_band_of_its_spin_eV": 0.0, "hole_mass_mₑ": 6.4, "hole_masses_by_direction_mₑ": {"in the ab plane": 4.3, "along c": "over 50"}, "hole_density_of_states_mass_mₑ": 9.2, "effective_density_of_valence_states_at_300_K_per_cm3": 7e+20, "distance_to_the_next_valence_band_of_its_spin_eV": 0.0}, "ground_state": {"method": "r²SCAN", "program": "dft", "energy_above_hull_meV_per_atom": 140, "magnetic_order": "antiferromagnetic"}, "notes_on_the_results": {"notes": ["Holes: 4.33 mₑ in the ab plane and 330 along c, with a harmonic mean of 6.45. Their density-of-states mass, with all bands and valleys, is 9.21 mₑ. At the edge's own wavevector, the next band of its spin lies 0.02 eV lower. Among the states within 0.1 eV of the edge, that vertical distance falls to zero.", "The gap of these bands, 0.76 eV, is well under HSE06's, 2.82, but HSE06 can overstate the gaps of such compounds, so either may be the nearer.", "The magnetic cell is twice as large as the crystal's primitive cell. That folds the bands, so the next band can be the same one, brought from another wavevector.", "The remaining notes are on the crystal's structure and ground state.", "In its magnetic order, a distortion strains the crystal by up to 0.2%, which is averaged out in the structure that is given.", "Without a U, the gap in r²SCAN of a compound with moments on an open d shell can be several times too narrow."], "on_the_method": {"known_error": "We have no test on magnets or on bands as narrow as its electrons' and holes', whose masses depend strongly on the functional, and whose real carriers often hop as small polarons."}}, "run_times": {"this_property": ["r²SCAN single point with band energies, 4 runs (36 atoms, 128 k-points, spin-polarised): from 64 s (bands at 68 k-points) to 3.3 min (bands at 320 k-points) on 16 vCPUs (AMD EPYC), summing to 8.1 min.", "BoltzTraP2, band interpolation and Boltzmann transport (36 atoms, 12 bands, 318 irreducible k-points): 6 s on 4 vCPUs (AMD EPYC).", "Together these used 2.2 vCPU-hours."]}}